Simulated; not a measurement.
{"formula": "CrBr3", "space_group": "R-3", "property": "the optical frequencies, with the atoms that move in each", "method": {"name": "lattice dynamics at Γ, starting from the crystal as relaxed in r²SCAN+U+rVV10 (U = 1 eV on Cr)", "program": "our DFT code", "run_in": "r²SCAN+U+rVV10", "as_run": ["Our DFT code calculated the vibrations at Γ from displacements in r²SCAN+U+rVV10, for the relaxed crystal, in its magnetic order."], "in_general": "The harmonic frequencies at the zone centre of the primitive cell are calculated in the ground state's own method and magnetic order, for a metal or an insulator. They leave out the longitudinal shift, anharmonicity and the rest of the zone, so they can't show that a crystal is stable. Against 15 or more crystals' measurements, r²SCAN's and HSE06's highest frequency was typically 2 or 3% off, more if soft. Our DFT code gives the force constants, or VASP the forces on displaced atoms, from which our own scripts take them. The scripts impose the crystal's symmetry and the acoustic sum rule, and find the modes.", "caveats": ["It is sometimes given in P3, a subgroup of this structure's R-3."]}, "values": {"lowest_optical_vibration_at_Γ_in_cm⁻¹": 74, "highest_vibration_at_Γ_without_the_longitudinal_shift_in_cm⁻¹": 306}, "structure": {"cell": {"a": 6.34, "c": 18.343}, "sites": [["Cr", "6c", 0, 0, 0.1664], ["Br", "18f", -0.0184, 0.3159, 0.0883]], "relaxed_in": "r²SCAN+U+rVV10 (U = 1 eV on Cr)", "starting_structure": "a measured one from the Crystallography Open Database"}, "notes_on_the_results": {"notes": ["Our DFT code calculated the vibrations at Γ from displacements in r²SCAN+U+rVV10, for the relaxed crystal, in its magnetic order.", "Optical vibrations at Γ in cm⁻¹, each with the element that has the largest share of its kinetic energy: 74 (×2, 100% Br), 85 (97% Br), 106 (100% Br), 113 (×2, 96% Br), 120 (77% Br), 142 (×2, 88% Br), 149 (×2, 97% Br), 157 (×2, 100% Br), 180 (100% Br), 180 (100% Br), 239 (77% Cr), 256 (×2, 78% Cr), 277 (×2, 85% Cr), 306 (79% Cr). In a polar crystal these are the transverse frequencies.", "Each element's frequency in cm⁻¹, if one of its atoms moved in every primitive cell, all in step, with the other atoms held, as a root mean square over sites and directions: Cr 245 and Br 138. The root mean square of all the frequencies at Γ, with the three acoustic ones as zero, is 171 cm⁻¹."]}, "run_times": {"this_calculation": ["Our DFT code, r²SCAN+U+rVV10 finite-difference Γ-point phonons with their ground state (8 atoms, 81 k-points, spin-polarised): 2.0 min on 16 vCPUs (AMD EPYC)."]}}